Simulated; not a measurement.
{"material": "amorphous La₆₀Hf₄₀ oxide", "nominal_atomic_percent": {"Hf": 14.81, "La": 22.22, "O": 62.96}, "how_its_cells_were_made": "The learned potential PET-MAD-S 1.6 cooled 6 melts of about 99 atoms (starting temperature 4400 to 4500 K) at 97 to 300 K/ps, with its pressure corrected to DFT's, to 45% of their starting temperature, and then to 300 K in a few ps. VASP, in r²SCAN+rVV10 without spin, then relaxed each glass's atoms and volume at 0 K. Springs kept the hot anions from pairing. So fast a quench leaves more disorder than a real glass has, and the composition may really crystallise or unmix.", "cell": "Number 4 of 6. One cell's values scatter about the glass's.", "atoms_in_the_cell": {"Hf": 15, "La": 22, "O": 63}, "structure": {"method": "A learned potential's quench, last relaxed in r²SCAN+rVV10 by our DFT code.", "cubic_cell_side_angstrom": 11.472, "positions_angstrom": {"Hf": [[1.6, 5.92, 8.55], [7.98, 4.62, 9.72], [4.5, 3.81, 7.8], [1.37, 4.15, 5.49], [7.22, 10.29, 0.73], [0.53, 0.46, 4.67], [8.11, 6.76, 1.49], [4.73, 7.05, 9.73], [3.38, 4.97, 1.35], [7.57, 3.66, 6.46], [0.47, 3.27, 2.61], [1.78, 8.08, 10.99], [7.6, 8.29, 4.63], [9.29, 4.66, 3.8], [4.44, 10.59, 10.78]], "La": [[10.18, 6.79, 6.75], [11.06, 5.4, 11.47], [10.02, 9.96, 2.62], [7.4, 1.38, 8.94], [1.55, 7.29, 3.33], [7.83, 7.98, 9.15], [5.78, 5.39, 3.78], [1.74, 10.84, 1.64], [10.41, 10.46, 10.06], [10.96, 2.89, 8.3], [4.78, 8.07, 1.66], [5.68, 10.2, 7.26], [7.8, 1.18, 4.0], [4.51, 10.5, 4.14], [2.71, 0.91, 7.23], [4.16, 2.42, 4.44], [9.4, 10.35, 6.44], [3.95, 7.22, 6.27], [2.15, 2.31, 10.58], [5.48, 2.15, 0.86], [1.47, 9.37, 7.8], [9.59, 1.99, 0.45]], "O": [[8.84, 6.04, 8.45], [8.22, 0.21, 1.69], [5.53, 4.24, 5.98], [3.54, 0.66, 0.27], [3.49, 6.59, 0.01], [0.73, 1.32, 2.79], [3.96, 10.76, 8.89], [0.38, 10.94, 6.45], [3.91, 2.26, 8.82], [7.13, 10.27, 4.84], [4.7, 3.79, 2.47], [6.29, 0.08, 10.83], [8.61, 6.29, 11.11], [0.27, 2.95, 0.63], [7.36, 2.91, 10.97], [1.18, 4.27, 9.63], [0.48, 6.87, 9.91], [11.01, 11.14, 0.76], [10.33, 8.93, 8.05], [9.93, 0.13, 4.38], [5.44, 7.92, 8.06], [3.01, 3.24, 6.47], [0.72, 8.0, 1.22], [2.16, 3.4, 3.74], [5.42, 10.29, 1.59], [3.18, 9.35, 0.27], [2.44, 5.85, 5.18], [9.73, 5.67, 2.03], [1.17, 7.31, 7.05], [3.68, 6.34, 2.8], [6.29, 6.09, 1.55], [3.07, 9.04, 3.03], [3.52, 9.41, 6.25], [6.32, 5.92, 9.81], [7.74, 8.68, 2.15], [9.67, 8.57, 4.62], [1.1, 9.71, 10.14], [9.55, 1.1, 9.72], [1.05, 1.23, 8.87], [4.87, 0.64, 6.19], [9.84, 2.96, 2.79], [8.73, 3.35, 8.16], [2.64, 0.47, 4.58], [7.77, 10.57, 8.22], [3.69, 5.53, 8.34], [2.81, 7.71, 9.15], [7.52, 3.59, 4.21], [9.8, 3.89, 10.42], [6.43, 3.65, 8.31], [9.11, 4.84, 5.83], [0.6, 10.12, 3.52], [7.91, 8.11, 6.56], [5.61, 8.69, 10.73], [8.59, 9.36, 11.06], [11.34, 4.77, 4.16], [0.49, 2.24, 5.82], [7.78, 1.71, 6.32], [1.44, 5.04, 1.68], [7.96, 6.37, 3.71], [0.41, 4.87, 7.18], [3.87, 3.6, 11.46], [5.59, 7.79, 4.51], [5.56, 1.13, 3.16]]}}, "density": {"method": "The volume that VASP's r²SCAN+rVV10 gave after the learned potential's quench.", "known_error": "It was 4% from the measured density (root mean square) in 45 oxide glasses and dense films.", "g_per_cm3": 7.41}, "thermal_conductivity": {"method": "Calculated by the harmonic theory of Allen and Feldman, in r²SCAN+rVV10 without spin, by our plane-wave PAW DFT code. That relaxed the cell's atoms again at its volume, to 0.003 eV/Å, and found its force constants by perturbation theory, at 500 eV and Γ. They were interpolated to 4×4×4 wavevectors, with the long-ranged forces of the Born charges. A mode's diffusivity sums its couplings to the others by the heat flux, and we gave that sum's delta function a Gaussian's standard deviation of 0.9 meV, which is four spacings of the lower half of the modes. The modes have Bose–Einstein statistics, and the structure is frozen at every temperature. Anharmonicity, the long free paths of sound waves, any electrons' heat and a film's interfaces are left out.", "known_error": "It usually reads low, and it failed its check on films. For about 55 bulk oxide glasses at room temperature, it gave a median 0.8 of the measured value, and 0.65 to 1.1 for eight in ten. About a quarter of those were measured as diffusivities, which we multiplied by our own heat capacities. For 19 oxide and nitride films the median was 0.8 too, but that range was 0.5 to 1.6, and it predicted the changes between one laboratory's films no better than assuming none. In–Zn and In–Ga–Zn oxides read 0.45 to 0.75, and no oxide of Hf or Zr could be checked. Other temperatures are nearly unchecked, and the cold values can be much lower still, as Si₃N₄'s was at 100 K.", "at_300_k_w_per_m_k": 0.764, "along_x_y_and_z_at_300_k_w_per_m_k": [0.776, 0.75, 0.765], "by_temperature_w_per_m_k": {"100 K": 0.421, "150 K": 0.561, "200 K": 0.657, "250 K": 0.72, "300 K": 0.764, "400 K": 0.815, "500 K": 0.842, "600 K": 0.858}}, "dielectric_response": {"method": "Perturbation theory in r²SCAN+rVV10 by our DFT code, on a shifted 2×2×2 mesh, with the ions' part from the harmonic modes at Γ. One soft mode can dominate that part in a cell.", "known_error": "These weren't themselves checked against measurements. In 356 oxide cells both constants were a median 2% above those of a method in VASP, whose static constant erred by about 25% against measured oxides. That one was 1.6 to 1.8 times too high for five of nine films with much La or Zr, and only 0.4 to 0.6 of the four highest measured constants, those of Nb₂O₅, SrTa₂O₆, LaLuO₃ and a bismuth borate.", "electronic_dielectric_constant": 4.28, "static_dielectric_constant": 26.6, "mean_born_charges_e": {"Hf": 4.73, "La": 4.13, "O": -2.57}}, "notes_on_the_results": {"remarks": ["2 of the 6 melts showed Bragg peaks at first, and ended amorphous only when cooled again, faster."]}, "run_times": ["r²SCAN+rVV10 relaxation, perturbation theory with a field and Allen–Feldman sums in our DFT code (100 atoms): 830 s on 16 vCPUs (AMD EPYC)."]}